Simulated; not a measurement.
{"formula": "In2GaSnSe6", "space_group": "C2/c", "property": "Bader charges", "method": {"name": "r²SCAN+rVV10, with Bader's analysis of the density", "program": "our DFT code", "known_error": "In our tests on over 100 crystals, our DFT code's and VASP's mean charges of an element differed by 0.01 e in the median, and by about 0.3 e at most, in perchlorates, where our DFT code's match a calculation with all the electrons."}, "notes": ["Sites are numbered by element in the order of the structure's list, and are given only where an element's atoms differ by 0.05 e or more.", "A Bader charge is not an oxidation state: in a salt it's usually smaller, and in an alloy it also counts how the atoms share the space.", "Our own script averages the atoms' charges, and gives any maximum of the density on a bond between two like atoms of a non-metal or metalloid to those atoms.", "Electrons between the atoms, as in an electride, count as an atom's unless the density has a maximum there.", "The values leave out spin–orbit coupling."], "values": {"mean_charges_e": {"In": 1.18, "Ga": 1.05, "Sn": 1.09, "Se": -0.75}, "charges_of_unlike_sites_e": {"Se1": -0.8, "Se2": -0.79, "Se3": -0.66}, "mean_basin_volumes_Å3": {"In": 19.4, "Ga": 15.0, "Sn": 22.5, "Se": 32.7}}, "structure": {"cell": {"a": 12.41, "b": 13.229, "c": 7.11, "beta": 111}, "sites": [["In", "8f", 0.1202, 0.0868, 0.1553], ["Ga", "4e", 0, 0.6697, 0.25], ["Sn", "4e", 0, 0.3974, 0.25], ["Se", "8f", 0.1192, 0.0968, 0.5249], ["Se", "8f", 0.1306, 0.4413, 0.6599], ["Se", "8f", 0.1389, 0.2763, 0.0716]], "relaxed_in": "r²SCAN+rVV10", "starting_structure": "a calculated one from the Alexandria database"}, "ground_state": {"method": "r²SCAN+rVV10", "program": "our DFT code", "energy_above_hull_meV_per_atom": 102, "magnetic_order": "none"}, "run_times": {"this_property": ["Our DFT code, r²SCAN+rVV10 single point with Bader charges (20 atoms, 175 k-points): 24 s on 16 vCPUs (AMD EPYC)."]}}